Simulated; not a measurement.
{"formula": "YNbO4", "space_group": "C2/m", "property": "electric field gradients and quadrupole couplings", "method": {"name": "r²SCAN", "program": "dft", "known_error": "In our tests on 74 crystals, 83 quadrupole couplings of various elements lay typically 10% from the measured ones, and within 25% four times in five, though small ones can be far off."}, "notes": ["The gradients are for atoms at rest. Vzz is the tensor's principal value of largest size. A coupling is the size of eQVzz/h, for the isotope's tabulated quadrupole moment Q (Stone, IAEA, INDC(NDS)-0833, 2021). A site's number counts its element's sites in the structure's order.", "The remaining notes are on the crystal's structure and ground state.", "In a wide-gap oxide of Ti, V, Nb, Ta, Mo or W, the gap in r²SCAN is typically 0 to 15% below the measured edge of absorption, by our tests."], "caution": "Some of these results are doubtful; see the notes after them.", "structure": {"cell": {"a": 13.476, "b": 3.975, "c": 7.14, "beta": 106.32}, "sites": [["Y", "4i", 0.1956, 0, 0.2866], ["Nb", "4i", 0.0974, 0, 0.7049], ["O", "4i", 0.0486, 0, 0.3682], ["O", "4i", 0.1329, 0, 0.9693], ["O", "4i", 0.2398, 0, 0.6391], ["O", "4i", 0.3778, 0, 0.3107]], "relaxed_in": "r²SCAN", "starting_structure": "a calculated one from the Open Quantum Materials Database"}, "values": {"sites": {"Y": {"Vzz_1e21_V_per_m2": 1.91, "asymmetry": 0.01}, "Nb": {"Vzz_1e21_V_per_m2": -3.99, "asymmetry": 0.06, "Vzz_axis": "towards a neighbouring O", "isotope": "93Nb", "quadrupole_coupling_size_MHz": 30.9, "highest_NQR_line_MHz": 5.14}, "O1": {"Vzz_1e21_V_per_m2": -0.71, "asymmetry": 0.79, "isotope": "17O", "quadrupole_coupling_size_MHz": 0.437, "highest_NQR_line_MHz": 0.12}, "O2": {"Vzz_1e21_V_per_m2": -1.0, "asymmetry": 0.74, "isotope": "17O", "quadrupole_coupling_size_MHz": 0.618, "highest_NQR_line_MHz": 0.171}, "O3": {"Vzz_1e21_V_per_m2": -2.23, "asymmetry": 0.93, "isotope": "17O", "quadrupole_coupling_size_MHz": 1.38, "highest_NQR_line_MHz": 0.37}, "O4": {"Vzz_1e21_V_per_m2": 3.76, "asymmetry": 0.53, "isotope": "17O", "quadrupole_coupling_size_MHz": 2.33, "highest_NQR_line_MHz": 0.665}}}, "ground_state": {"method": "r²SCAN", "program": "dft", "energy_above_hull_meV_per_atom": 116, "magnetic_order": "none"}, "notes_on_the_results": {"notes": ["By Löwdin's projections, Nb's d orbitals hold 3.03 electrons, and dxy + dx²−y² − (dxz + dyz)/2 − dz² is −0.03, with z along the axis of Vzz. These counts move charge from anions to cations, so they compare only between sites with like neighbours, and to about 0.03 electron. A positive imbalance makes Vzz more positive, but uneven p orbitals, which aren't counted, often outweigh it.", "Where the asymmetry is near 1, Vzz's sign and axis say little.", "The remaining notes are on the crystal's structure and ground state.", "The crystal lies 116 meV per atom above another structure of this formula, a measured one (COD 1530910) in space group C2/c."]}, "run_times": {"this_property": ["r²SCAN single point with electric field gradients (12 atoms, 225 k-points): 14 s on 4 vCPUs (AMD EPYC).", "r²SCAN single point (12 atoms, 225 k-points): 20 s on 4 vCPUs (AMD EPYC).", "Together these used 2.3 vCPU-minutes."]}}